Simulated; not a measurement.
{"formula": "Ag3Ni2RhO6", "space_group": "C2/m", "property": "Bader charges", "method": {"name": "r²SCAN+U (U = 2.4 eV on Ni), with Bader's analysis of the density", "program": "our DFT code", "known_error": "In our tests on over 100 crystals, our DFT code's and VASP's mean charges of an element differed by 0.01 e in the median, and by about 0.3 e at most, in perchlorates, where our DFT code's match a calculation with all the electrons."}, "notes": ["A Bader charge is not an oxidation state: in a salt it's usually smaller, and in an alloy it also counts how the atoms share the space.", "Our own script averages the atoms' charges, and gives any maximum of the density on a bond between two like atoms of a non-metal or metalloid to those atoms.", "Electrons between the atoms, as in an electride, count as an atom's unless the density has a maximum there.", "The remaining notes are on the crystal's structure and ground state.", "r²SCAN+U can choose the wrong magnetic order, or give one to a crystal that really has none."], "caution": "The crystal's structure or ground state is in some doubt; see the notes after the results.", "structure": {"cell": {"a": 5.251, "b": 8.903, "c": 6.191, "beta": 110.06}, "sites": [["Ag", "2a", 0, 0, 0], ["Ag", "4g", 0, 0.3316, 0], ["Ni", "4h", 0, 0.3341, 0.5], ["Rh", "2c", 0, 0, 0.5], ["O", "4i", 0.3969, 0, 0.6842], ["O", "8j", 0.0974, 0.1634, 0.3206]], "relaxed_in": "r²SCAN+U (U = 2.4 eV on Ni)", "starting_structure": "a calculated one from the Alexandria database"}, "values": {"mean_charges_e": {"Ag": 0.65, "Ni": 1.35, "Rh": 1.57, "O": -1.03}, "mean_basin_volumes_Å3": {"Ag": 15.8, "Ni": 8.2, "Rh": 10.5, "O": 10.3}}, "ground_state": {"method": "r²SCAN+U", "program": "our DFT code", "energy_above_hull_meV_per_atom": 91, "magnetic_order": "ferrimagnetic"}, "notes_on_the_results": {"notes": ["The remaining notes are on the crystal's structure and ground state.", "The crystal lies 91 meV per atom above another structure of this formula, one built by analogy with a form of Li₃Ni₂RhO₆, in space group C2/m too but with its atoms arranged differently.", "The crystal comes out as a metal with its U, which suits insulators: a U favours moments, and an order of charges or orbitals that would open a gap can be missed.", "The ground state leaves out spin–orbit coupling, which is strong on Rh, and can change or remove the moments, and with them the order and any gap."]}, "run_times": {"this_property": ["Our DFT code, r²SCAN+U single point with Bader charges (12 atoms, 800 k-points, spin-polarised): 80 s on 16 vCPUs (Intel Xeon)."]}}